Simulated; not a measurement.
{"formula": "Mn3CoAl4", "space_group": "P4/mmm", "property": "surface energy and work function", "of": {"face": "(0 0 1)", "terminations": ["Al, with Mn at 1.75 Å, Al at 3.49 Å and Co at 4.90 Å beneath it as cut", "Mn, with Al at 1.78 Å, Mn at 3.54 Å and Al at 5.27 Å beneath it as cut"]}, "method": {"name": "r²SCAN on a slab", "program": "dft", "known_error": "In our r²SCAN tests on four faces of Fe and Ni, work functions were 0.25 to 1.0 eV too low, and Fe's mean surface energy matched measurement; other magnets' are untested."}, "notes": ["The slab was started in the crystal's magnetic order, and no other was tried at the face.", "The surface stress is rough: in our test on one face of a metal, it went from 0.8 to 1.9 N/m with the mesh and the thickness.", "The moments are sizes, for each element's outermost atoms, however deep those lie. Each is within a sphere whose radius is about 0.4 of its atom's shortest bond, so a change in that bond at the face changes the value by that alone.", "The cut breaks 50.5 Mn–Al (2.67 Å) bonds per nm², for the two new faces together.", "The slab's two sides differ, so its energy and stress are their means, and any pair of numbers is in the order of the terminations.", "The slab is bare and stoichiometric. A learned potential (PET-OMat) chose its cut and starting positions, from which r²SCAN relaxed it, with its middle held. A reconstruction may have been missed, and no other thickness was tried.", "The remaining notes are on the crystal's structure and ground state.", "r²SCAN puts the magnetic metals Cr, Fe and Co too low in energy beside many of their compounds, so one that has been made can seem unstable, most of all where that element is among its competing phases.", "r²SCAN can give a metal moments that are too large, or that the real one lacks, and can choose the wrong order.", "r²SCAN's large moments on Mn made several metals' volumes over 5% too large in our tests."], "structure": {"cell": {"a": 2.814, "c": 13.357}, "sites": [["Mn", "1a", 0, 0, 0], ["Mn", "2g", 0, 0, 0.2646], ["Co", "1b", 0, 0, 0.5], ["Al", "2h", 0.5, 0.5, 0.1334], ["Al", "2h", 0.5, 0.5, 0.3947]], "relaxed_in": "r²SCAN", "starting_structure": "a calculated one from the Alexandria database", "slab": {"atoms": 8, "thickness_A": 13.4, "surface_cell": {"a": 2.81, "b": 2.81, "gamma": 90.0}}}, "values": {"mean_surface_energy_J_per_m2": 1.94, "work_function_eV": [4.23, 3.7], "mean_tensile_surface_stress_averaged_over_directions_N_per_m": 0.3, "outer_atoms_move_out_from_slab_middle_A": [{"Al": -0.08}, {"Mn": -0.05}], "moment_within_spheres_of_topmost_atoms_μB": [{"Mn": 2.99, "Co": 0.46}, {"Mn": 3.82, "Co": 0.46}], "their_moment_within_spheres_in_the_crystal_μB": [{"Mn": 3.07, "Co": 0.6}, {"Mn": 3.23, "Co": 0.6}]}, "ground_state": {"method": "r²SCAN", "program": "dft", "energy_above_hull_meV_per_atom": 10, "magnetic_order": "ferrimagnetic"}, "notes_on_the_results": {"notes": ["Another cut of this face gives 1.91 J/m², as the mean of its two sides."]}, "run_times": {"this_property": ["The learned potential PET-OMat, first guess at the structure, which DFT may not use (8 atoms): 14 s on 4 vCPUs (AMD EPYC).", "The learned potential PET-OMat, screening and relaxations of candidate slabs, 3 runs (at most 96 atoms): from 26 s (1 face) to 2.5 min (15 faces) on 16 vCPUs (AMD EPYC), summing to 3.5 min.", "r²SCAN relaxation in a fixed cell, 5 runs (spin-polarised, cell with vacuum): from 12 s (8 atoms, 169 k-points, 4 steps) to 78 s (40 atoms, 39 k-points, 4 steps) on 16 vCPUs, summing to 4.2 min.", "r²SCAN single point, 6 runs (spin-polarised): from 13 s (8 atoms, 2,000 k-points) to 96 s (32 atoms, 100 k-points, cell with vacuum) on 16 vCPUs, summing to 6.2 min.", "r²SCAN single point, 2 runs (8 atoms, 400 k-points, spin-polarised, cell with vacuum): 36 to 49 s each on 4 vCPUs (AMD EPYC).", "Together these used 3.8 vCPU-hours.", "These runs were for 5 cuts of its faces together."]}}